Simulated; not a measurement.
{"formula": "Ca3Ni3In", "space_group": "Cmcm", "property": "orbital make-up of the electronic states", "method": {"name": "r²SCAN, with Löwdin's projections of the states", "program": "our DFT code", "known_error": "In our tests on 61 crystals, our DFT code and VASP agreed within 0.05 eV on a centre and 1 point on a share nine times in ten, but another choice of orbitals often changes a share by 10 to 60% of itself, and typically moves a centre by 0.1 eV, or by 0.3 for an early metal's d and 0.7 for a metal's p."}, "notes": ["Our DFT code projects the states on free atoms' orbitals, made orthogonal by Löwdin's method, and our own script averages over energy, so counts and shares are approximate.", "A shell's centre is the mean energy of the middle 80% of its filled states, over all its element's atoms, and its marks are the means around their 10% and 90% points. Its count includes its share of the bonds, so a formally empty shell has one too.", "Energies are from the Fermi level, and states are counted down to −12 eV, or −17 for In 5s and In 5p. A shell may have gaps between its marks, so its centre is a mean and needn't be a level. Weight in a distant band can pull a mark far out, and the centre too.", "Densities of states are of both spins, and are converged to about 5%, except beside narrow peaks and in dips. Those at the Fermi level are averaged over about 0.1 eV, so beside a steep edge they take in its tail.", "The rest of the states lies in shells that aren't named, such as most elements' outer s, or in no orbital, as between the atoms. Most metals' empty p shells aren't projected on, so their neighbours' counts and shares take in part of that weight.", "The empty d shell of Ca is projected on for the shares, and not for the counts.", "The d shell of Ca is wide enough to take in part of the neighbours' states, so its weight at the Fermi level can be too high.", "These states are calculated without spin–orbit coupling, which would split In 5p."], "values": {"filled_shells": {"Ni 3d": {"electrons_per_atom": 9.0, "centre_eV": -1.59, "lower_mark_eV": -2.4, "upper_mark_eV": -0.8}, "In 5s": {"electrons_per_atom": 1.5, "centre_eV": -5.95, "lower_mark_eV": -7.3, "upper_mark_eV": -2.2}, "In 5p": {"electrons_per_atom": 2.9, "centre_eV": -2.43, "lower_mark_eV": -4.3, "upper_mark_eV": -0.6}}, "states_at_the_fermi_level_per_eV_per_atom": 0.52, "mean_states_per_eV_per_atom_in_ranges_from_the_fermi_level": {"−1.5 to 0 eV": 1.52, "−0.3 to 0 eV": 0.56, "0 to 0.3 eV": 0.62, "0 to 1.5 eV": 0.63}, "shares_at_the_fermi_level_percent": {"Ni 3d": 38, "Ca 3d": 22, "In 5p": 16, "In 5s": 1, "the rest": 22}, "states_at_the_fermi_level_per_eV_per_atom_of_its_element": {"Ca 3d": 0.27, "Ni 3d": 0.47, "In 5s": 0.054, "In 5p": 0.58}}, "structure": {"cell": {"a": 4.265, "b": 10.434, "c": 13.269}, "sites": [["Ca", "4c", 0, 0.0002, 0.25], ["Ca", "8f", 0, 0.2857, 0.107], ["Ni", "4c", 0, 0.6844, 0.25], ["Ni", "8f", 0, 0.4218, 0.5951], ["In", "4a", 0, 0, 0]], "relaxed_in": "r²SCAN", "starting_structure": "a calculated one from the Alexandria database"}, "ground_state": {"method": "r²SCAN", "program": "our DFT code", "energy_above_hull_meV_per_atom": 57, "magnetic_order": "none"}, "notes_on_the_results": {"notes": ["Within 1.5 eV of the Fermi level the density of states, per eV and atom and averaged over about 0.1 eV, is highest (3.95) at −1.45 eV. It stays above half of that from −1.68 to −0.98 eV, which reaches beyond those 1.5 eV. Within 1.5 eV of the Fermi level it is lowest (0.51) at +1.25 eV."]}, "run_times": {"this_property": ["Our DFT code, r²SCAN single point with density of states, 2 runs (14 atoms, 243 k-points, 1,445-point k-mesh for the density of states): 58 to 59 s each on 16 vCPUs (AMD EPYC).", "Of these, the runs added for the analysis of the shells (methods run: r²SCAN) used 15 vCPU-minutes.", "Of these, the runs added for the analysis of the Fermi level (methods run: r²SCAN) used 16 vCPU-minutes.", "A calculation may also rest on runs that weren't added for it."]}}